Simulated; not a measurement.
{"formula": "RuSb2", "space_group": "Pnnm", "property": "an insulator's gap by self-consistent GW, the same whatever the starting functional", "method": {"name": "QSGW, starting from the crystal as relaxed in r²SCAN", "program": "VASP 6.6.1; our DFT code", "as_run": ["QSGW, by VASP on top of our DFT code's G₀W₀, on the structure that r²SCAN relaxed in our DFT code, without spin–orbit coupling or phonons. Starting from HSE06, the levels and orbitals are iterated in both G and the screening."], "by_quantity": ["band gap, least direct gap: QSGW"], "in_general": "Quasiparticle self-consistent GW iterates the levels and orbitals until they reproduce themselves, so it doesn't depend on the starting functional. Its screening lacks the attraction between electrons and holes and is too weak, so its gaps were 0.55 eV wider than measured ones on average over 154 crystals (Großmann and colleagues, 2025). Spin–orbit coupling and phonons, which both narrow gaps, are left out. Our DFT code calculates the first step and VASP the further cycles. Our own scripts extrapolate the first step in plane waves and k-points, add the cycles' change, corrected for their coarse mesh, and interpolate onto denser bands."}, "notes": ["QSGW, by VASP on top of our DFT code's G₀W₀, on the structure that r²SCAN relaxed in our DFT code, without spin–orbit coupling or phonons. Starting from HSE06, the levels and orbitals are iterated in both G and the screening.", "Spin–orbit coupling on Sb can narrow the gap by tenths of an eV or more where its p or d states form a band edge, above all a degenerate one."], "structure": {"cell": {"a": 5.979, "b": 6.714, "c": 3.214}, "sites": [["Ru", "2a", 0, 0, 0], ["Sb", "4g", 0.1825, 0.3588, 0]], "relaxed_in": "r²SCAN", "starting_structure": "a measured one from the Crystallography Open Database"}, "values": {"band_gap_by_QSGW_in_eV": 0.22, "least_direct_gap_by_QSGW_in_eV": 0.78}, "notes_on_the_results": {"notes": ["Band gap by QSGW: 0.22 eV, indirect, from the zone-boundary point k = (0.5, 0.5, 0.5) to a point near k = (0, 0, 0.25). The least direct gap is 0.78 eV, at a point near k = (0, 0.28, 0.25). Here k is in the reciprocal axes of the conventional cell.", "Between the two edge states HSE06 gives a gap of 0.49 eV, one step of GW from it gives 0.56 and QSGW gives 0.22."], "on_the_method": {"caveats": ["The numerical error is about ±0.22 eV, its largest part from the wide broadening with which the cycles were run."], "uncertainty_of_the_calculation": {"band gap": "0.22 eV"}}}, "run_times": {"this_calculation": ["Our DFT code, G₀W₀@HSE06 quasiparticle energies with their ground state, 2 runs (6 atoms, 339 bands, 100 eV screening cutoff): 2.6 min (6 k-points) and 7.4 min (32 k-points) on 4 vCPUs (Intel Xeon).", "Our DFT code, G₀W₀@HSE06 quasiparticle energies with their ground state, 4 runs (6 atoms): from 78 s (6 k-points, 373 bands, 105 eV screening cutoff) to 9.1 min (128 k-points, 339 bands, 100 eV screening cutoff) on 16 vCPUs (AMD EPYC), summing to 17 min.", "Our DFT code, r²SCAN single point with band energies (6 atoms, 168 k-points, bands at 25 k-points): 5 s on 4 vCPUs (AMD EPYC)."]}}